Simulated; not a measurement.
{"formula": "C14H16N6O2", "space_group": "Cc", "property": "orbital make-up of the electronic states", "method": {"name": "r²SCAN+rVV10, with Löwdin's projections of the states", "program": "our DFT code", "known_error": "In our tests on 61 crystals, our DFT code and VASP agreed within 0.05 eV on a centre and 1 point on a share nine times in ten, but another choice of orbitals often changes a share by 10 to 60% of itself, and typically moves a centre by 0.1 eV, or by 0.3 for an early metal's d and 0.7 for a metal's p."}, "notes": ["Our DFT code projects the states on free atoms' orbitals, made orthogonal by Löwdin's method, and our own script averages over energy, so counts and shares are approximate.", "A shell's centre is the mean energy of the middle 80% of its filled states, over all its element's atoms, and its marks are the means around their 10% and 90% points. Its count includes its share of the bonds, so a formally empty shell has one too.", "What a shell has below the lowest energy that is counted, as in the 2s bands of N, O and F, is left out, so its count can be short.", "Energies are from the valence-band top, and states are counted down to −12 eV. A shell may have gaps between its marks, so its centre is a mean and needn't be a level. Weight in a distant band can pull a mark far out, and the centre too.", "The shares of the highest filled and the lowest empty state are means over any states that are degenerate with them. Those within 0.3 eV can differ, since a flatter band nearby can outweigh that state.", "The rest of the states lies in shells that aren't named, such as most elements' outer s, or in no orbital, as between the atoms.", "The remaining notes are on the crystal's structure and ground state.", "In a crystal of molecules, the gap in r²SCAN+rVV10 was typically 35 to 45% narrower than by G₀W₀ in our tests."], "structure": {"cell": {"a": 24.484, "b": 7.435, "c": 8.117, "beta": 106.93}, "sites": [["C", "4a", 0, 0.0245, 0], ["C", "4a", 0.0283, 0.3751, 0.4935], ["C", "4a", 0.0513, 0.0508, 0.4638], ["C", "4a", 0.0963, 0.0315, 0.9232], ["C", "4a", 0.1321, 0.1082, 0.3994], ["C", "4a", 0.1868, 0.0997, 0.3554], ["C", "4a", 0.223, 0.3546, 0.9754], ["C", "4a", 0.2291, 0.3369, 0.8114], ["C", "4a", 0.2808, 0.2728, 0.7967], ["C", "4a", 0.3131, 0.247, 0.1043], ["C", "4a", 0.3234, 0.2271, 0.9443], ["C", "4a", 0.3513, 0.2652, 0.4339], ["C", "4a", 0.3565, 0.1961, 0.2666], ["C", "4a", 0.4724, 0.0978, 0.862], ["H", "4a", 0.0097, 0.1546, 0.0633], ["H", "4a", 0.1064, 0.4363, 0.3058], ["H", "4a", 0.1022, 0.1742, 0.9117], ["H", "4a", 0.1824, 0.0179, 0.2408], ["H", "4a", 0.1835, 0.4051, 0.9932], ["H", "4a", 0.201, 0.2336, 0.3314], ["H", "4a", 0.1941, 0.3715, 0.6996], ["H", "4a", 0.2202, 0.038, 0.46], ["H", "4a", 0.2879, 0.26, 0.6716], ["H", "4a", 0.3092, 0.3239, 0.4136], ["H", "4a", 0.3591, 0.1581, 0.5301], ["H", "4a", 0.3645, 0.1784, 0.9385], ["H", "4a", 0.3833, 0.3692, 0.486], ["H", "4a", 0.4461, 0.1002, 0.5058], ["H", "4a", 0.4654, 0.459, 0.3802], ["H", "4a", 0.4845, 0.4364, 0.0843], ["O", "4a", 0.099, 0.4575, 0.7208], ["O", "4a", 0.459, 0.1951, 0.7344], ["N", "4a", 0.0469, 0.4923, 0.6132], ["N", "4a", 0.0616, 0.2303, 0.4651], ["N", "4a", 0.1109, 0.2673, 0.4253], ["N", "4a", 0.2637, 0.3121, 0.1191], ["N", "4a", 0.3958, 0.0897, 0.2469], ["N", "4a", 0.4392, 0.0408, 0.387]], "relaxed_in": "r²SCAN+rVV10", "starting_structure": "a measured one from the Crystallography Open Database"}, "values": {"filled_shells": {"C 2p": {"electrons_per_atom": 2.7, "centre_eV": -4.83, "lower_mark_eV": -9.1, "upper_mark_eV": -1.1}, "H 1s": {"electrons_per_atom": 0.6, "centre_eV": -5.38, "lower_mark_eV": -9.7, "upper_mark_eV": -2.9}, "O 2p": {"electrons_per_atom": 4.5, "centre_eV": -3.98, "lower_mark_eV": -8.1, "upper_mark_eV": -1.0}, "N 2p": {"electrons_per_atom": 3.3, "centre_eV": -4.58, "lower_mark_eV": -9.9, "upper_mark_eV": -0.6}}, "shares_within_0.3_eV_of_the_valence_band_top_percent": {"N 2p": 44, "C 2p": 42, "O 2p": 10, "H 1s": 2, "the rest": 2}, "shares_within_0.3_eV_of_the_conduction_band_bottom_percent": {"C 2p": 43, "N 2p": 34, "O 2p": 18, "H 1s": 2, "the rest": 3}, "shares_of_the_highest_filled_state_percent": {"N 2p": 44, "C 2p": 41, "O 2p": 10, "H 1s": 2, "the rest": 3}, "shares_of_the_lowest_empty_state_percent": {"C 2p": 39, "N 2p": 35, "O 2p": 21, "H 1s": 2, "the rest": 3}}, "ground_state": {"method": "r²SCAN+rVV10", "program": "our DFT code", "energy_above_hull_meV_per_atom": 278, "magnetic_order": "none"}, "run_times": {"this_property": ["Our DFT code, r²SCAN+rVV10 single point with density of states (76 atoms, 4×4×4 k-mesh, 448-point k-mesh for the density of states): 11 min on 16 vCPUs (Intel Xeon)."]}}